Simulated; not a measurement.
{"formula": "Mn", "space_group": "I-43m", "property": "dilute substitutional solute", "of": {"solute": "Sc"}, "method": {"name": "r²SCAN supercell, relaxed in a fixed cell and corrected for its strain", "program": "dft", "known_error": "In pure non-magnetic metals, plain r²SCAN missed 22 measured heats of solution by 0.13 eV on average and up to 0.5, 32 changes of volume by 0.6 Å³ and up to 3.8, with transition metals' the worst, and 18 bindings with a vacancy by 0.07 eV and up to 0.2, and all three heats at saturation were 0.3 to 0.7 eV too high; no magnet was checked in this functional."}, "notes": ["Those differ slightly, which adds to the error of any difference between the runs, and can by itself fail a check.", "No site between the atoms was calculated. Each relaxation kept its starting symmetry, so a lower form with less would have been missed. Zero-point motion and the entropy of vibrations are left out.", "An element's sites are numbered in the order in which the structure lists them.", "The remaining notes are on the crystal's structure and ground state.", "A real form can lie above another if it is made at high pressure or temperature. DFT can also misrank two forms, as r²SCAN puts rutile above anatase, and hcp Co above bcc.", "r²SCAN can give a metal moments that are too large, or that the real one lacks, and can choose the wrong order.", "r²SCAN's large moments on Mn made several metals' volumes over 5% too large in our tests."], "caution": "The crystal's structure or ground state is in some doubt; see the notes after the results.", "structure": {"cell": {"a": 9.396}, "sites": [["Mn", "2a", 0, 0, 0], ["Mn", "8c", 0.1697, 0.1697, 0.1697], ["Mn", "24g", 0.0966, 0.0966, 0.7104], ["Mn", "24g", 0.1417, 0.1417, 0.4574]], "relaxed_in": "r²SCAN", "starting_structure": "a measured one from the Crystallography Open Database"}, "values": {"replaces": "Mn", "site": ["Mn", "8c", 0.1697, 0.1697, 0.1697], "heat_of_solution_from_its_element_eV": -0.59, "the_same_with_the_replaced_atom_put_in_its_reference_form_eV": -0.71, "heat_of_solution_at_saturation_eV": null, "change_of_volume_Å3_per_solute_atom": 6.9, "solute_moment_μB": 0.3}, "ground_state": {"method": "r²SCAN", "program": "dft", "energy_above_hull_meV_per_atom": 119, "magnetic_order": "ferrimagnetic"}, "notes_on_the_results": {"notes": ["One atom of Sc took the place of one of Mn in a ferrimagnetic supercell of 58 atoms that repeats every 9.4 Å, and the atoms were relaxed in the fixed cell. Each of four unlike sites was calculated.", "Its heat of solution on Mn2 is −0.71 eV, counted from hcp Sc (space group P6_3/mmc, ferromagnetic in r²SCAN, unlike the real metal; the moments lower it by about 40 meV per atom). It would be −0.62 eV on Mn1, 0.20 eV on Mn4 and 0.29 eV on Mn3. At saturation the heat on Mn2 is −0.24 eV, with a chemical potential, counted from the element at 0 K, of −0.47 eV for Sc, in equilibrium with solid Sc₆Mn₂₃ (structure by analogy). That heat depends on how stable solid Sc₆Mn₂₃ really is, for which only a predicted structure was used. The heats in these notes put the replaced atom in its element's reference form, which by this method lies 119 meV per atom below the host. That lowers them by as much, or by more where a compound sets one. The heat at saturation isn't settled for this form of the host, and is only for information.", "Relaxing moves the nearest atoms: 16 Mn by between 0.12 Å inwards and 0.10 Å outwards. By the cell's stress and the host's bulk modulus, each atom of Sc would swell the crystal by 6.9 Å³, or 48% of a mean atom's volume. The Sc has a moment of 0.31 μB, along the host's. It changes the crystal's net moment by −0.10 μB.", "The remaining notes are on the crystal's structure and ground state.", "Its volume ends 17% larger than in the measured structure from which it began, which is beyond the usual error.", "Another structure of this formula, in space group Im-3m, lies 119 meV per atom below the crystal."]}, "run_times": {"this_property": ["Choice of a supercell: 2 s on 16 vCPUs (AMD EPYC).", "r²SCAN single point, 11 runs (spin-polarised): from 56 s (58 atoms, 3×3×3 k-mesh) to 11 min (58 atoms, 256 k-points) on 16 vCPUs, summing to 30 min.", "r²SCAN single point, 2 runs (58 atoms, 256 k-points, spin-polarised): 7.9 to 9.9 min each on 32 vCPUs (AMD EPYC).", "r²SCAN relaxation in a fixed cell, 8 runs (58 atoms, 3×3×3 k-mesh, spin-polarised): from 94 s to 5.5 min (both of those: 5 steps) on 16 vCPUs, summing to 27 min.", "r²SCAN single point, 2 runs (58 atoms, 3×3×3 k-mesh, spin-polarised): 2.6 to 5.2 min each on 16 vCPUs (AMD EPYC).", "Together these used 27 vCPU-hours.", "Its runs, timed or not, include those on the perfect crystal, but not any shared ones behind its elements' energies and its competing phases."]}}